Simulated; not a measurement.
{"formula": "CrTh2N3", "space_group": "Immm", "property": "magnetic ground state among collinear orders", "method": {"name": "r²SCAN", "program": "dft", "known_error": "On metals of V to Ni other than oxides and halides in our tests, it told rightly whether a magnet has a net moment or is an antiferromagnet in 82 of 96, made strong magnets' net moments 14% too large on average, and gave moments to 13 of 22 that have no magnetic order. Its competing phases and elements may have used one too. Put on one zero, their energies agreed within 0.13 meV per atom in nine of ten, but about one magnetic run in fifty ended in another state."}, "notes": ["The moments are spins alone, and a site's is that within a sphere whose radius is about 0.4 of its atom's shortest bond.", "A label such as N2 counts that element's sites, in the structure's order.", "The values with spin–orbit coupling rest on a further run, with no atom moved and the spins started along c. All the others leave it out.", "r²SCAN can give a metal moments that are too large, or that the real one lacks, and can choose the wrong order."], "caution": "Some of these results are doubtful; see the notes after them.", "structure": {"cell": {"a": 3.53, "b": 3.886, "c": 12.808}, "sites": [["Cr", "2a", 0, 0, 0], ["Th", "4i", 0, 0, 0.3563], ["N", "2d", 0.5, 0, 0.5], ["N", "4i", 0, 0, 0.1666]], "relaxed_in": "r²SCAN", "starting_structure": "a calculated one from the Materials Project"}, "values": {"magnetic_order": "antiferromagnetic", "kind_of_order_is_decided_in_this_method": true, "net_moment_μB_per_formula_unit": 0.0, "site_moments_μB": {"Cr": [2.22, -2.22], "N2": [0.03, -0.03]}, "with_spin_orbit": {"sizes_of_spin_moments_μB": {"Cr": 2.21}}, "without_it_on_the_same_k_points": {"sizes_of_spin_moments_μB": {"Cr": 2.21}}, "list_of_orders": [{"order": "the ground state's order (spins opposed in all of the Cr–Cr pairs at 3.56 Å, all at 3.89 Å and half at 6.91 Å)", "energy_meV_per_magnetic_atom": -259}, {"order": "spins opposed in half of the Cr–Cr pairs at 3.56 Å, all at 3.89 Å and half at 6.91 Å", "energy_meV_per_magnetic_atom": -251}, {"order": "spins opposed in none of the Cr–Cr pairs at 3.56 Å, all at 3.89 Å and half at 6.91 Å", "energy_meV_per_magnetic_atom": -190}, {"order": "spins opposed in none of the Cr–Cr pairs at 3.56 Å, none at 3.89 Å and all at 6.91 Å", "energy_meV_per_magnetic_atom": -5.0}, {"order": "parallel spins", "energy_meV_per_magnetic_atom": 0}]}, "ground_state": {"method": "r²SCAN", "program": "dft", "energy_above_hull_meV_per_atom": 0}, "notes_on_the_results": {"notes": ["By their coarse meshes of k-points, the list's energies can be several meV off.", "Spins are opposed in all of the Cr–Cr pairs at 3.53 Å and in all at 3.89 Å. The spins form alternating (110) layers, 2.6 Å apart. The pairs that N bridges at over 140° are Cr–N–Cr at 3.89 Å (180°), all opposed.", "This is the lowest state found from seven collinear starts. The list's distances and energies, per Cr, are from rougher runs with fewer k-points, on the structure relaxed from parallel spins. With the two compared states relaxed and with the full k-points, this state lies 269 meV per Cr below parallel spins. The list leaves out further states, from +4.4 up."]}}